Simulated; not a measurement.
{"formula": "Y10Ga3Sb3", "space_group": "P-62m", "property": "surface energy and work function", "of": {"face": "(1 0 -1 1)", "termination": "half a plane of YGa, with YSb at 0.49 Å beneath it as cut"}, "method": {"name": "r²SCAN on a slab", "program": "dft", "known_error": "In our r²SCAN tests on four faces of Fe and Ni, work functions were 0.25 to 1.0 eV too low, and Fe's mean surface energy matched measurement; other magnets' are untested."}, "notes": ["The slab was started in the crystal's magnetic order, and no other was tried at the face.", "The surface stress is rough: in our test on one face of a metal, it went from 0.8 to 1.9 N/m with the mesh and the thickness.", "The cut leaves half of one plane on each side, and a face that ends in a whole plane can have very different values.", "The slab is bare and stoichiometric. A learned potential (PET-OMat) chose its cut and starting positions, from which r²SCAN relaxed it. A reconstruction may have been missed, and no other thickness was tried.", "The values leave out spin–orbit coupling."], "caution": "The crystal's structure or ground state is in some doubt; see the notes after the results.", "values": {"surface_energy_J_per_m2": 1.13, "work_function_eV": 3.19, "tensile_surface_stress_averaged_over_directions_N_per_m": 0.4, "outer_atoms_move_out_from_slab_middle_A": {"Y": -0.41, "Ga": -0.25}}, "structure": {"cell": {"a": 8.756, "c": 6.529}, "sites": [["Y", "3f", 0.2408, 0, 0], ["Y", "3g", 0.7604, 0, 0.5], ["Y", "4h", "1/3", "2/3", 0.2399], ["Ga", "3f", 0.6069, 0, 0], ["Sb", "3g", 0.3967, 0, 0.5]], "relaxed_in": "r²SCAN", "starting_structure": "a calculated one from the Alexandria database", "slab": {"atoms": 96, "thickness_A": 14.8, "surface_cell": {"a": 8.76, "b": 20.01, "gamma": 90.0}}}, "ground_state": {"method": "r²SCAN", "program": "dft", "energy_above_hull_meV_per_atom": 2, "magnetic_order": "ferromagnetic", "kind_of_order_is_decided_in_this_method": false}, "notes_on_the_results": {"notes": ["The cut breaks 20.5 Y–Y (3.40 to 3.88 Å), 12.6 Y–Sb (3.18 to 3.54 Å) and 8.0 Y–Ga (3.01 to 3.53 Å) bonds per nm², for the two new faces together.", "Another cut of this face gives 1.14 J/m², as the mean of its two sides.", "Another cut of this face gives 1.15 J/m², as the mean of its two sides.", "The remaining notes are on the crystal's structure and ground state.", "The magnetic order is undecided, since the lowest states are too close to rank with confidence. DFT often gives a metal weak moments that the real one lacks, so this one's may not be real."]}, "run_times": {"this_property": ["The learned potential PET-OMat, first guess at the structure, which DFT may not use (16 atoms): 11 s on 4 vCPUs (AMD EPYC).", "The learned potential PET-OMat, screening and relaxations of candidate slabs, 3 runs (at most 96 atoms): from 50 s (1 face) to 4.7 min (12 faces) on 16 vCPUs (AMD EPYC), summing to 7.4 min.", "r²SCAN relaxation in a fixed cell, 4 runs (spin-polarised, cell with vacuum): from 2.2 min (32 atoms, 25 k-points, 7 steps) to 34 min (48 atoms, 20 k-points, 5 steps) on 16 vCPUs, summing to 63 min.", "r²SCAN relaxation in a fixed cell (96 atoms, 10 k-points, spin-polarised, cell with vacuum, 6 steps): 28 min on 32 vCPUs (Intel Xeon).", "r²SCAN single point, 8 runs (spin-polarised): from 1.8 min (16 atoms, 490 k-points) to 19 min (48 atoms, 35 k-points, cell with vacuum) on 16 vCPUs (Intel Xeon), summing to 75 min.", "r²SCAN single point (96 atoms, 21 k-points, spin-polarised, cell with vacuum): 35 min on 32 vCPUs (Intel Xeon).", "Together these used 72 vCPU-hours.", "These runs were for 5 cuts of its faces together."]}}